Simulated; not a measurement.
{"formula": "YZr2Al2", "space_group": "P4/mbm", "property": "optical response and colour of a metal", "method": {"name": "r²SCAN", "program": "dft", "known_error": "In our tests on 21 metals, its reflectance near 633 nm missed the measured one by 4 percentage points in the median, but by 19 to 28 in copper, TiN and AuAl₂, and in an earlier test by 38 in VN."}, "notes": ["The spectrum is that of independent particles, without local fields or spin–orbit coupling. The free electrons' damping isn't calculated, but taken as 0.1 eV. The transitions between bands are smeared by 0.1 eV, and their lifetimes, which would smooth peaks and dips, are left out.", "A reflectance is a flat surface's at normal incidence, and the colour is that of its mirror reflection in daylight. They and ε are means over polarisations. The film is free-standing and has that mean ε, and the sunlight is AM1.5G. The sphere is far smaller than the wavelength, and a value for a range is a mean over photon energy.", "The lowest plasmon is taken as the first energy at which ε₁ rises through zero with an ε₂ under 2, or under 5 if that zero is sharp. The strongest peak of energy loss can lie far higher. Over 8 eV ε₁ often grazes zero, so the plasmon can be many eV wide, and another zero could have counted. Its energy hasn't been tested against measurement."], "values": {"unscreened_plasma_energy_of_free_electrons_eV": 3.74, "least_unscreened_plasma_energy_over_polarisations_eV": 2.48, "polarisation_of_plasmon_and_onset": "along c", "lowest_plasmon_eV": 15.06, "interband_onset_eV": null, "reflectance_percent": {"450 nm": 42, "550 nm": 44, "633 nm": 45, "650 nm": 46}, "permittivity_at_633_nm": {"ε1": 1.8, "ε2": 12}, "interband_ε2": {"0.5 eV": 55, "0.75 eV": 24, "1 eV": 26, "1.25 eV": 20, "1.5 eV": 15, "2 eV": 12, "3 eV": 13, "5 eV": 9.2}, "colour_CIELAB": {"L*": 72, "a*": 1, "b*": 2, "C*": 2}, "sunlight_absorbed_by_an_opaque_piece_percent": 47, "daylight_through_a_10_nm_film_percent": 35, "width_of_hyperbolic_range_eV": 0.0, "absorption_of_a_small_sphere_in_water_um2_per_um3": {"400 to 700 nm": 17, "700 to 1350 nm": 7.2}, "mean_interband_ε2_from_800_to_2500_nm": 25}, "structure": {"cell": {"a": 7.965, "c": 3.466}, "sites": [["Y", "2a", 0, 0, 0], ["Zr", "4h", 0.1767, 0.6767, 0.5], ["Al", "4g", 0.3823, 0.8823, 0]], "relaxed_in": "r²SCAN", "starting_structure": "a calculated one from the Alexandria database"}, "ground_state": {"method": "r²SCAN", "program": "dft", "energy_above_hull_meV_per_atom": 81, "magnetic_order": "none"}, "notes_on_the_results": {"notes": ["The free electrons' plasma energy is 3.74 eV (2.5 across c and 5.5 along c). The plasmon is given for light polarised along c, where the crystal conducts best. That polarisation's ε₁ first rises through zero at 2.62 eV, but with an ε₂ of 9.0 that is too damped to count as a plasmon. The lowest zero that is sharp, or has little loss, is the plasmon at 15.06 eV.", "For light polarised along c, the ε₂ of the transitions between bands is already over 1 at 0.3 eV, the lowest energy that is looked at, so no onset is given. A clear window, in which it stays under 1 just above the plasmon, is looked for only where the plasmon lies under 5 eV.", "At 633 nm, by axis, ε is 5.0 + 12i across c and −4.6 + 11i along c. Depending on the polarisation, it reflects 40% across c and 54% along c, a contrast of 14 points.", "The absorption of a small sphere of it in water has no strong, clear peak between 0.5 and 5 eV, but rises to 53 μm² per μm³ by 5 eV. The sphere's plasmon needs ε₁ near −3.5 and a small ε₂.", "From 1.35 eV to 2.62 eV, ε₁ is negative for one polarisation and positive for another, and that is the widest of several such stretches. But to count as hyperbolic it has to be larger in size than ε₂ in both, and no such range is 0.05 eV wide. Within that stretch it comes nearest at 1.95 eV, where ε is 4.9 + 12i across c and −4.7 + 12i along c."]}, "run_times": {"this_property": ["r²SCAN single point with independent-particle optics (10 atoms, 256 k-points, 139 bands, k·p interpolation between the k-points): 48 s on 4 vCPUs (AMD EPYC)."]}}